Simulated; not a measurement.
{"material": "PtSSe on Mo₀.₇₅W₀.₂₅Se₂", "family": "stacked monolayers of transition-metal dichalcogenides", "design": {"first": "Mo0.75W0.25Se2", "second": "PtSSe"}, "what": "The band offsets of one monolayer on another. The barrier for an electron is the second sheet's conduction edge less the first's, and for a hole the first's valence edge less the second's. Where a sheet's two faces are of different elements, the one named last faces the other sheet. A polar sheet's free structure may be given either way up. No sheet's stability was tested. Structures are Cartesian, in Å.", "method": "Each free sheet is relaxed in r²SCAN+rVV10 within its structure type, after a rough relaxation in PBEsol. Its band edges against the vacuum are HSE06's, with r²SCAN's shift by spin–orbit coupling. A slightly strained common cell, relaxed in r²SCAN+rVV10, adds the dipole that joining makes. It stands for a twisted or incommensurate stack, on which the spacing and binding depend. The sheets' mixing of states and screening of each other are left out, as are excitons, and an alloy is one ordered cell. All is in VASP, without spin polarisation.", "check_against_measurements": {"summary": "Five measured barriers for electrons, all between dichalcogenides of Mo, W or Pt, were missed by 0.07 eV on average, and the difference between two that share a sheet by 0.13 eV, against 0.29 for predicting no change. Three are differences of excitons' energies that neglect their binding, so are probably too small (Baranowski 2017, Catanzaro 2023, Zhao 2024), one is converted from a valence offset (Li 2021, with Goryca 2019's gaps), and the only one from tunnelling spectra was missed by 0.26 eV (Zhang 2025). No polar sheet, no sheet of Zr, Hf or Pd, and no gap or binding energy was checked.", "properties": {"barrier for electrons": {"bar": "missed, with only five measured junctions and four independent changes, where it asks for six of each (their error in a change was 0.13 eV, against 0.29 for predicting none)", "least_change_taken_as_resolved": "0.3 eV"}}, "failed": {"barrier for holes": "an error in a change of 1.12 eV, against a bar of 0.35 and 1.07 for predicting no change, mostly through three doubtful measurements among nine"}}, "caution": "Some of these results are doubtful; see the notes after them.", "first": {"name": "Mo0.75W0.25Se2", "formula": "Mo3WSe8", "structure_type": "trigonal prisms, with the metals ordered in a 2×2 cell", "edges_against_the_facing_vacuum_eV": {"r2SCAN": {"valence": -5.492, "conduction": -3.923}, "HSE06": {"valence": -5.688, "conduction": -3.773}, "HSE06_with_spin_orbit_shift": {"valence": -5.556, "conduction": -3.78}}, "edges_in_this_cell's_zone": ["K", "K"], "gap_eV": 1.776, "least_direct_gap_eV": 1.776, "vacuum_rise_from_far_to_facing_side_eV": -0.0, "before_relaxing": {"symbols": ["Se", "Mo", "Se", "Se", "Mo", "Se", "Se", "Mo", "Se", "Se", "W", "Se"], "cell": [[6.7072, 0.0, 0.0], [-3.3536, 5.808606, 0.0], [0.0, 0.0, 17.349461]], "positions": [[-0.0, 1.936202, 7.0], [0.0, 0.0, 8.674731], [-0.0, 1.936202, 10.349461], [-1.6768, 4.840505, 7.0], [-1.6768, 2.904303, 8.674731], [-1.6768, 4.840505, 10.349461], [3.3536, 1.936202, 7.0], [3.3536, 0.0, 8.674731], [3.3536, 1.936202, 10.349461], [1.6768, 4.840505, 7.0], [1.6768, 2.904303, 8.674731], [1.6768, 4.840505, 10.349461]]}, "relaxed": {"symbols": ["Se", "Mo", "Se", "Se", "Mo", "Se", "Se", "Mo", "Se", "Se", "W", "Se"], "cell": [[6.615529, 0.0, 0.0], [-3.307764, 5.729216, 0.0], [0.0, 0.0, 17.323961]], "positions": [[0.001049, 1.910344, 7.00189], [-3.303195, 5.726578, 8.661981], [0.001049, 1.910344, 10.322072], [-1.653882, 4.774347, 7.0], [-1.653882, 2.869885, 8.661981], [-1.653882, 4.774347, 10.323961], [3.306716, 1.910344, 7.00189], [-0.00457, 5.726578, 8.661981], [3.306716, 1.910344, 10.322072], [1.653882, 4.773136, 7.00189], [1.653882, 2.864608, 8.661981], [1.653882, 4.773136, 10.322072]]}}, "second": {"name": "PtSSe", "formula": "PtSeS", "structure_type": "octahedra, like CdI₂", "edges_against_the_facing_vacuum_eV": {"r2SCAN": {"valence": -5.9, "conduction": -4.115}, "HSE06": {"valence": -6.179, "conduction": -3.911}, "HSE06_with_spin_orbit_shift": {"valence": -6.042, "conduction": -3.931}}, "edges_in_this_cell's_zone": ["Γ", "0.45 Å⁻¹ from Γ"], "gap_eV": 2.111, "least_direct_gap_eV": 2.29, "vacuum_rise_from_far_to_facing_side_eV": -0.744, "before_relaxing": {"symbols": ["S", "Pt", "Se"], "cell": [[3.4463, 0.0, 0.0], [-1.72315, 2.984583, 0.0], [0.0, 0.0, 16.970596]], "positions": [[-0.0, 1.989722, 7.0], [0.0, 0.0, 8.359818], [1.72315, 0.994861, 9.970596]]}, "relaxed": {"symbols": ["S", "Pt", "Se"], "cell": [[3.606292, 0.0, 0.0], [-1.803146, 3.12314, 0.0], [0.0, 0.0, 16.576884]], "positions": [[-0.0, 2.082093, 7.0], [-0.0, 0.0, 8.224162], [1.803146, 1.041047, 9.576884]]}}, "alignment": "type II, with electrons in PtSSe and holes in Mo₀.₇₅W₀.₂₅Se₂, 1.66 eV apart", "barriers_from_first_into_second_eV": {"electron": -0.117, "hole": 0.452}, "stack": {"principal_strains": [[-0.0086, -0.0086], [0.0088, 0.0088]], "spacing_A": 3.532, "rigid_binding_meV_per_A2": 15.97, "rise_of_second_sheet_by_the_dipole_eV": 0.034, "before_relaxing": {"symbols": ["Se", "Mo", "Se", "Se", "Mo", "Se", "Se", "Mo", "Se", "Se", "W", "Se", "Se", "Mo", "Se", "Se", "Mo", "Se", "Se", "Mo", "Se", "Se", "W", "Se", "Se", "Mo", "Se", "Se", "Mo", "Se", "Se", "Mo", "Se", "Se", "W", "Se", "Se", "Mo", "Se", "Se", "Mo", "Se", "Se", "Mo", "Se", "Se", "W", "Se", "S", "Pt", "Se", "S", "Pt", "Se", "S", "Pt", "Se", "S", "Pt", "Se", "S", "Pt", "Se", "S", "Pt", "Se", "S", "Pt", "Se", "S", "Pt", "Se", "S", "Pt", "Se", "S", "Pt", "Se", "S", "Pt", "Se", "S", "Pt", "Se", "S", "Pt", "Se"], "cell": [[13.117361, 0.0, 0.0], [-6.558681, 11.359968, 0.0], [0.0, 0.0, 23.176845]], "positions": [[0.00104, 1.893928, 7.00189], [-3.274811, 5.677368, 8.661981], [0.00104, 1.893928, 10.322072], [-1.63967, 4.73332, 7.0], [-1.63967, 2.845224, 8.661981], [-1.63967, 4.73332, 10.323961], [3.278301, 1.893928, 7.00189], [-0.004531, 5.677368, 8.661981], [3.278301, 1.893928, 10.322072], [1.639669, 4.73212, 7.00189], [1.63967, 2.839992, 8.661981], [1.639669, 4.73212, 10.322072], [-3.278301, 7.573912, 7.00189], [-6.554151, 11.357352, 8.661981], [-3.278301, 7.573912, 10.322072], [-4.919011, 10.413304, 7.0], [-4.919011, 8.525207, 8.661981], [-4.919011, 10.413304, 10.323961], [-0.00104, 7.573912, 7.00189], [-3.283872, 11.357352, 8.661981], [-0.00104, 7.573912, 10.322072], [-1.639671, 10.412103, 7.00189], [-1.639671, 8.519976, 8.661981], [-1.639671, 10.412103, 10.322072], [6.55972, 1.893928, 7.00189], [3.28387, 5.677368, 8.661981], [6.55972, 1.893928, 10.322072], [4.91901, 4.73332, 7.0], [4.91901, 2.845224, 8.661981], [4.91901, 4.73332, 10.323961], [9.836981, 1.893928, 7.00189], [6.554149, 5.677368, 8.661981], [9.836981, 1.893928, 10.322072], [8.19835, 4.73212, 7.00189], [8.19835, 2.839992, 8.661981], [8.19835, 4.73212, 10.322072], [3.28038, 7.573912, 7.00189], [0.004529, 11.357352, 8.661981], [3.28038, 7.573912, 10.322072], [1.63967, 10.413304, 7.0], [1.63967, 8.525207, 8.661981], [1.63967, 10.413304, 10.323961], [6.557641, 7.573912, 7.00189], [3.274809, 11.357352, 8.661981], [6.557641, 7.573912, 10.322072], [4.919009, 10.412103, 7.00189], [4.91901, 8.519976, 8.661981], [4.919009, 10.412103, 10.322072], [9.39125, 1.335125, 16.176845], [10.904791, 2.791531, 14.952683], [8.886736, 3.374093, 13.599961], [6.868681, 3.956656, 16.176845], [8.382222, 5.413062, 14.952683], [6.364166, 5.995624, 13.599961], [5.859653, 0.461281, 16.176845], [7.373194, 1.917687, 14.952683], [5.355138, 2.50025, 13.599961], [4.346111, 6.578187, 16.176845], [5.859652, 8.034593, 14.952683], [3.841597, 8.617155, 13.599961], [3.337083, 3.082812, 16.176845], [4.850625, 4.539218, 14.952683], [2.832569, 5.121781, 13.599961], [-4.230625, 10.947405, 16.176845], [3.841597, 1.043844, 14.952683], [1.823541, 1.626406, 13.599961], [1.823542, 9.199718, 16.176845], [3.337083, 10.656124, 14.952683], [1.319027, 11.238686, 13.599961], [0.814514, 5.704343, 16.176845], [2.328055, 7.160749, 14.952683], [0.31, 7.743312, 13.599961], [-0.194514, 2.208969, 16.176845], [1.319028, 3.665375, 14.952683], [-0.699028, 4.247937, 13.599961], [5.355139, 10.073562, 16.176845], [0.31, 0.17, 14.952683], [11.409305, 0.752562, 13.599961], [-1.708056, 8.325874, 16.176845], [-0.194514, 9.78228, 14.952683], [-2.21257, 10.364843, 13.599961], [10.400278, 4.8305, 16.176845], [-1.203542, 6.286906, 14.952683], [-3.221598, 6.869468, 13.599961], [7.877708, 7.452031, 16.176845], [-3.726111, 8.908437, 14.952683], [7.373194, 9.490999, 13.599961]]}, "relaxed": {"symbols": ["Se", "Mo", "Se", "Se", "Mo", "Se", "Se", "Mo", "Se", "Se", "W", "Se", "Se", "Mo", "Se", "Se", "Mo", "Se", "Se", "Mo", "Se", "Se", "W", "Se", "Se", "Mo", "Se", "Se", "Mo", "Se", "Se", "Mo", "Se", "Se", "W", "Se", "Se", "Mo", "Se", "Se", "Mo", "Se", "Se", "Mo", "Se", "Se", "W", "Se", "S", "Pt", "Se", "S", "Pt", "Se", "S", "Pt", "Se", "S", "Pt", "Se", "S", "Pt", "Se", "S", "Pt", "Se", "S", "Pt", "Se", "S", "Pt", "Se", "S", "Pt", "Se", "S", "Pt", "Se", "S", "Pt", "Se", "S", "Pt", "Se", "S", "Pt", "Se"], "cell": [[13.117361, 0.0, 0.0], [-6.558681, 11.359968, 0.0], [0.0, 0.0, 23.425996]], "positions": [[0.00022, 1.893221, 7.002886], [-3.275886, 5.67843, 8.673183], [-0.000118, 1.894365, 10.348418], [-1.639981, 4.733253, 7.000226], [-1.639979, 2.845021, 8.674744], [-1.642834, 4.735474, 10.345709], [3.279098, 1.89355, 7.003264], [-0.005412, 5.676488, 8.671678], [3.282185, 1.89384, 10.347069], [1.639817, 4.732859, 7.002537], [1.639537, 2.839384, 8.675432], [1.637136, 4.732299, 10.345577], [-3.279318, 7.573367, 7.001828], [-6.554399, 11.357773, 8.67544], [-3.279982, 7.57752, 10.340281], [-4.919253, 10.41362, 7.000414], [-4.91977, 8.526468, 8.672985], [-4.91627, 10.41511, 10.347219], [-0.000291, 7.573339, 7.001968], [-3.282997, 11.358087, 8.67289], [-0.002109, 7.572024, 10.336771], [-1.6394, 10.413324, 7.00167], [-1.639822, 8.520687, 8.670558], [-1.636243, 10.413468, 10.338852], [6.559163, 1.893402, 7.002674], [3.283097, 5.676255, 8.674596], [6.561165, 1.893097, 10.346972], [4.918896, 4.733348, 7.000939], [4.919872, 2.844865, 8.674776], [4.919141, 4.732609, 10.351821], [9.837823, 1.893532, 7.003354], [6.553835, 5.678054, 8.675067], [9.837361, 1.893358, 10.347776], [8.198448, 4.733228, 7.002819], [8.198914, 2.840564, 8.675454], [8.196728, 4.735479, 10.348104], [3.279658, 7.573073, 7.002491], [0.006036, 11.35744, 8.672172], [3.277569, 7.570066, 10.345362], [1.63983, 10.413376, 7.0], [1.63976, 8.523922, 8.671341], [1.640933, 10.409458, 10.343745], [6.558201, 7.573603, 7.003341], [3.27567, 11.357208, 8.674226], [6.558094, 7.574167, 10.347992], [4.919266, 10.413132, 7.002838], [4.918391, 8.519784, 8.675358], [4.918736, 10.411436, 10.348018], [9.391509, 1.336665, 16.424756], [10.904348, 2.790542, 15.211461], [8.886309, 3.374244, 13.875035], [6.867603, 3.956832, 16.425746], [8.381922, 5.412163, 15.213195], [6.363979, 5.993875, 13.87427], [5.858801, 0.461423, 16.425198], [7.373223, 1.917432, 15.212855], [5.353005, 2.502323, 13.875248], [4.34627, 6.577651, 16.425269], [5.860213, 8.034953, 15.212895], [3.842732, 8.618433, 13.876181], [3.339882, 3.082633, 16.425363], [4.850457, 4.539609, 15.212026], [2.836318, 5.122256, 13.875737], [-4.230735, 10.948077, 16.425199], [3.841096, 1.04472, 15.214122], [1.823362, 1.626218, 13.875446], [1.823569, 9.199045, 16.424723], [3.338028, 10.65631, 15.211923], [1.316856, 11.243135, 13.878707], [0.814775, 5.704437, 16.424925], [2.329285, 7.16078, 15.213704], [0.312269, 7.744423, 13.882878], [-0.194182, 2.207783, 16.424545], [1.31905, 3.666208, 15.213694], [-0.695533, 4.246324, 13.877463], [5.353824, 10.073173, 16.424604], [0.3101, 0.170796, 15.210561], [11.409063, 0.75326, 13.87459], [-1.707221, 8.326007, 16.425754], [-0.194077, 9.782648, 15.21417], [-2.216338, 10.364552, 13.881181], [-2.717117, 4.830098, 16.425996], [-1.203995, 6.28605, 15.213792], [-3.221421, 6.865293, 13.880468], [7.877304, 7.45103, 16.425305], [-3.726762, 8.908543, 15.213722], [7.370778, 9.487801, 13.876153]]}}, "notes_on_the_results": {"warnings": ["One barrier is too near zero for this method to settle the type of alignment."]}, "run_times": ["r²SCAN+rVV10 relaxation of a free sheet in VASP, on 5×5 k-points (12 atoms): 1,054 s on 16 vCPUs (AMD EPYC).", "r²SCAN and HSE06 bands of a free sheet in VASP, on 6×6 k-points (12 atoms): 244 s on 60 vCPUs (AMD EPYC).", "r²SCAN bands of a free sheet with spin–orbit coupling in VASP, on 6×6 k-points (12 atoms): 216 s on 60 vCPUs (AMD EPYC).", "r²SCAN+rVV10 relaxation of a free sheet in VASP, on 9×9 k-points (3 atoms): 334 s on 16 vCPUs (Intel Xeon).", "r²SCAN and HSE06 bands of a free sheet in VASP, on 18×18 k-points (3 atoms): 274 s on 16 vCPUs (AMD EPYC).", "r²SCAN bands of a free sheet with spin–orbit coupling in VASP, on 36×36 k-points (3 atoms): 374 s on 16 vCPUs (Intel Xeon).", "r²SCAN+rVV10 search for the stack's spacing in VASP, on 2×2 k-points (87 atoms): 1,566 s on 60 vCPUs (AMD EPYC).", "r²SCAN+rVV10 relaxation of the stack in VASP, on 2×2 k-points (87 atoms): 1,485 s on 60 vCPUs (AMD EPYC).", "r²SCAN+rVV10 energy and dipole of the stack in VASP, on 2×2 k-points (87 atoms): 5,887 s on 60 vCPUs (AMD EPYC).", "r²SCAN+rVV10 energy and dipole of the stack's lower sheet in VASP, on 2×2 k-points (48 atoms): 1,016 s on 60 vCPUs (AMD EPYC).", "r²SCAN+rVV10 energy and dipole of the stack's upper sheet in VASP, on 2×2 k-points (39 atoms): 295 s on 60 vCPUs (AMD EPYC)."]}